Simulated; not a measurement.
{"series": "Si on Mo's site in different crystals", "what_changes": "the host, in order of its band gap", "about": "These values are gathered from the members' own records, and the series may have further members that aren't given here. A pair of members is compared in the methods that have both. The methods disagree on it if two put it in opposite orders, each by more than any stated margin, and it's otherwise too close to tell if one is within that margin. Signs are counted likewise. A percentage is null where the mean size is within the margin. Agreement between methods doesn't show that they're right.", "quantities": [{"quantity": "the donor level, at which it stops being positive, in eV below the conduction-band bottom", "methods_and_checks": ["Each member is one guest atom in a supercell at one k-point, corrected for the cell's size, and usually by a larger cell in r²SCAN, which in narrow gaps has four. With VASP its structures were searched for in PBEsol and relaxed in r²SCAN, with rVV10 where that is named. The hybrids HSE06 and DD-RSH-CAM, in our DFT code, start mainly from those and from each other's, and r²SCAN's levels are set against HSE06's band edges, so the three aren't independent. Spin–orbit coupling is left out. Where an element has several sites, members may be on different ones. A value that isn't settled is left out, and the members' own records have further doubts. On 104 measured levels r²SCAN was 14% of the gap off on average, which passed our mark. It missed on 3d metals on a site and in Ge. On 105 measured levels HSE06 was 13% of the gap off on average, which passed our mark. It missed on 3d metals on a site, on interstitials and in Ge. On 98 measured levels DD-RSH-CAM was 16% of the gap off on average, which passed our mark. It missed on 3d metals on a site, on interstitials, in Ge, on single acceptors, on interstitial hydrogen and on 3d metals. The tests of the method as it's run here weren't blind: the calculation, and our rules for which values count, were refined after results on those cases had been seen, though nothing was fitted to them. In earlier blind tests against measurement, all three passed our mark on hydrogen and missed it on single donors, and r²SCAN passed it on 3d metals and missed it on single acceptors. A level in the gap is never negative, so the tally of signs says nothing here."], "members": [{"member": "MoTe2 (P6_3/mmc)", "note": "At a charge of +2 the larger supercell gave no usable energy for its lowest state.", "r²SCAN+rVV10": 0.93, "HSE06": 0.97, "DD-RSH-CAM": 0.91}, {"member": "MoSe2 (P6_3/mmc)", "r²SCAN+rVV10": 1.21, "HSE06": 1.28, "DD-RSH-CAM": 1.23}, {"member": "MoS2 (P6_3/mmc)", "note": "None was found in each method."}, {"member": "MoS2 (R3m)", "note": "None was found in each method."}], "agreement": {"margin": 0.05, "all methods": {"on_each_member's_sign": {"agree": 2, "disagree": 0}, "on_each_pair's_order": {"agree": 1, "disagree": 0}}, "HSE06 against r²SCAN+rVV10": {"on_each_member's_sign": {"agree": 2, "disagree": 0}, "on_each_pair's_order": {"agree": 1, "disagree": 0}, "mean_difference": 0.055, "mean_absolute_difference_as_percent_of_the_mean_size": 5.1, "mean_absolute_difference_in_changes_between_members_as_percent_of_their_mean_size": 10.7}, "DD-RSH-CAM against r²SCAN+rVV10": {"on_each_member's_sign": {"agree": 2, "disagree": 0}, "on_each_pair's_order": {"agree": 1, "disagree": 0}, "mean_difference": 0.0, "mean_absolute_difference_as_percent_of_the_mean_size": 1.9, "mean_absolute_difference_in_changes_between_members_as_percent_of_their_mean_size": 14.3}}}, {"quantity": "the acceptor level, at which it turns negative, in eV above the valence-band top", "methods_and_checks": ["Each member is one guest atom in a supercell at one k-point, corrected for the cell's size, and usually by a larger cell in r²SCAN, which in narrow gaps has four. With VASP its structures were searched for in PBEsol and relaxed in r²SCAN, with rVV10 where that is named. The hybrids HSE06 and DD-RSH-CAM, in our DFT code, start mainly from those and from each other's, and r²SCAN's levels are set against HSE06's band edges, so the three aren't independent. Spin–orbit coupling is left out. Where an element has several sites, members may be on different ones. A value that isn't settled is left out, and the members' own records have further doubts. On 104 measured levels r²SCAN was 14% of the gap off on average, which passed our mark. It missed on 3d metals on a site and in Ge. On 105 measured levels HSE06 was 13% of the gap off on average, which passed our mark. It missed on 3d metals on a site, on interstitials and in Ge. On 98 measured levels DD-RSH-CAM was 16% of the gap off on average, which passed our mark. It missed on 3d metals on a site, on interstitials, in Ge, on single acceptors, on interstitial hydrogen and on 3d metals. The tests of the method as it's run here weren't blind: the calculation, and our rules for which values count, were refined after results on those cases had been seen, though nothing was fitted to them. In earlier blind tests against measurement, all three passed our mark on hydrogen and missed it on single donors, and r²SCAN passed it on 3d metals and missed it on single acceptors. A level in the gap is never negative, so the tally of signs says nothing here."], "members": [{"member": "MoTe2 (P6_3/mmc)", "note": "At a charge of +2 the larger supercell gave no usable energy for its lowest state.", "r²SCAN+rVV10": 0.63, "HSE06": 0.56, "DD-RSH-CAM": 0.54}, {"member": "MoSe2 (P6_3/mmc)", "r²SCAN+rVV10": 0.3, "HSE06": 0.21, "DD-RSH-CAM": 0.21}, {"member": "MoS2 (P6_3/mmc)", "r²SCAN+rVV10": 0.41, "HSE06": 0.19, "DD-RSH-CAM": 0.22}, {"member": "MoS2 (R3m)", "r²SCAN+rVV10": 0.35, "HSE06": 0.14, "DD-RSH-CAM": 0.17}], "agreement": {"margin": 0.05, "all methods": {"on_each_member's_sign": {"agree": 4, "disagree": 0}, "on_each_pair's_order": {"agree": 3, "disagree": 0, "too_close_to_tell": 3}}, "HSE06 against r²SCAN+rVV10": {"on_each_member's_sign": {"agree": 4, "disagree": 0}, "on_each_pair's_order": {"agree": 3, "disagree": 0, "too_close_to_tell": 3}, "mean_difference": -0.147, "mean_absolute_difference_as_percent_of_the_mean_size": 34.9, "mean_absolute_difference_in_changes_between_members_as_percent_of_their_mean_size": 54.3}, "DD-RSH-CAM against r²SCAN+rVV10": {"on_each_member's_sign": {"agree": 4, "disagree": 0}, "on_each_pair's_order": {"agree": 3, "disagree": 0, "too_close_to_tell": 3}, "mean_difference": -0.137, "mean_absolute_difference_as_percent_of_the_mean_size": 32.5, "mean_absolute_difference_in_changes_between_members_as_percent_of_their_mean_size": 37.1}}}, {"quantity": "formation energy from the elements at 0 K, with the Fermi level in mid-gap, in eV", "methods_and_checks": ["The guest comes from its element at 0 K, and any atom that it replaces returns to its own, so no compound limits their chemical potentials. The Fermi level is in the middle of HSE06's gap, and each method has its own lowest charge there. The elements have r²SCAN's structures and magnetic orders in each method, but for weak moments and moves worth under 0.05 eV, and any change that r²SCAN found in a larger supercell is added in each. Unless it's noted otherwise, the r²SCAN and rev-vdW-DF2 values are VASP's, shifted by our DFT code's difference from it on single points in r²SCAN. The HSE06 value comes from the same code and supercells as its levels, with no dispersion forces. The rev-vdW-DF2 value comes from single points in VASP on r²SCAN's structures and spins, at each charge within 0.5 eV of the lowest in r²SCAN. HSE06's and rev-vdW-DF2's formation energies haven't been checked against measurements."], "members": [{"member": "MoTe2 (P6_3/mmc)", "note": "The charge in mid-gap is 0 in r²SCAN+rVV10, −1 in rev-vdW-DF2. At a charge of +2 the larger supercell gave no usable energy for its lowest state.", "r²SCAN+rVV10": 2.89, "rev-vdW-DF2": 2.69}, {"member": "MoSe2 (P6_3/mmc)", "note": "HSE06's value rests on elemental Mo, and a hybrid is poorly suited to a metal with partly filled d bands.", "r²SCAN+rVV10": 3.65, "HSE06": 3.61, "rev-vdW-DF2": 3.5}, {"member": "MoS2 (P6_3/mmc)", "note": "HSE06's value rests on elemental Mo, and a hybrid is poorly suited to a metal with partly filled d bands.", "r²SCAN+rVV10": 3.8, "HSE06": 3.65, "rev-vdW-DF2": 3.56}, {"member": "MoS2 (R3m)", "note": "HSE06's value rests on elemental Mo, and a hybrid is poorly suited to a metal with partly filled d bands.", "r²SCAN+rVV10": 3.72, "HSE06": 3.57, "rev-vdW-DF2": 3.5}], "agreement": {"margin": 0.1, "all methods": {"on_each_member's_sign": {"agree": 4, "disagree": 0}, "on_each_pair's_order": {"agree": 3, "disagree": 0, "too_close_to_tell": 3}}, "rev-vdW-DF2 against r²SCAN+rVV10": {"on_each_member's_sign": {"agree": 4, "disagree": 0}, "on_each_pair's_order": {"agree": 3, "disagree": 0, "too_close_to_tell": 3}, "mean_difference": -0.203, "mean_absolute_difference_as_percent_of_the_mean_size": 5.8, "mean_absolute_difference_in_changes_between_members_as_percent_of_their_mean_size": 10.4}, "HSE06 against r²SCAN+rVV10": {"on_each_member's_sign": {"agree": 3, "disagree": 0}, "on_each_pair's_order": {"agree": 0, "disagree": 0, "too_close_to_tell": 3}, "mean_difference": -0.113, "mean_absolute_difference_as_percent_of_the_mean_size": 3.0, "mean_absolute_difference_in_changes_between_members_as_percent_of_their_mean_size": null}}}]}